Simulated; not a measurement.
{"material": "amorphous Fe₆₅Co₁₈Nb₁₇", "nominal_atomic_percent": {"Co": 18.0, "Fe": 65.0, "Nb": 17.0}, "how_its_cells_were_made": "The learned potential PET-OMat-S 1.0 cooled 4 melts of about 100 atoms (starting temperature 1700 to 1900 K) at 14 to 42 K/ps, with its pressure corrected to DFT's, to 45% of their starting temperature, and then to 300 K in a few ps. VASP, in r²SCAN at one k-point, with collinear spin from a ferromagnetic start, then relaxed each glass's atoms and volume at 0 K. So fast a quench leaves more disorder than a real glass has, and the composition may really crystallise or unmix.", "cell": "Number 3 of 4. One cell's values scatter about the glass's.", "atoms_in_the_cell": {"Co": 17, "Fe": 64, "Nb": 17}, "structure": {"method": "A learned potential's quench, relaxed in r²SCAN by VASP.", "cubic_cell_side_angstrom": 10.801, "positions_angstrom": {"Co": [[0.3, 8.6, 10.8], [7.91, 4.03, 3.32], [3.19, 6.25, 8.79], [9.76, 3.85, 4.82], [0.68, 8.66, 6.35], [10.27, 4.16, 2.47], [9.65, 1.55, 5.52], [4.73, 8.95, 10.77], [9.29, 3.52, 7.04], [3.2, 5.46, 0.48], [7.18, 3.85, 7.91], [7.23, 9.51, 7.26], [2.51, 6.9, 2.79], [5.7, 3.71, 3.98], [3.77, 9.13, 2.19], [2.79, 4.63, 6.7], [1.19, 8.82, 2.24]], "Fe": [[5.22, 5.8, 7.55], [4.71, 5.45, 5.25], [9.12, 1.83, 3.13], [6.12, 7.48, 5.77], [3.8, 3.17, 0.38], [7.57, 2.71, 5.25], [4.77, 7.02, 1.61], [5.41, 1.59, 4.84], [7.37, 5.13, 5.76], [1.89, 1.68, 1.22], [1.03, 6.09, 7.37], [4.4, 7.5, 3.91], [9.94, 4.64, 10.73], [0.97, 0.46, 5.94], [3.21, 3.37, 4.78], [8.89, 9.45, 0.17], [7.15, 8.55, 9.55], [9.26, 7.03, 10.49], [8.22, 3.34, 1.09], [2.12, 1.68, 9.69], [10.33, 1.47, 7.8], [1.05, 10.36, 8.24], [8.52, 5.71, 1.63], [6.62, 10.27, 0.69], [5.03, 4.35, 9.48], [0.9, 3.12, 6.25], [3.9, 2.31, 2.77], [2.14, 10.09, 0.35], [10.67, 0.0, 1.79], [2.64, 1.73, 7.36], [2.01, 4.05, 2.35], [4.0, 5.09, 3.04], [3.15, 0.96, 5.04], [8.06, 10.4, 2.6], [5.04, 0.46, 7.06], [7.4, 1.48, 7.39], [2.64, 7.71, 0.26], [5.16, 0.1, 2.98], [9.42, 6.01, 3.84], [1.41, 3.94, 0.14], [2.82, 3.94, 8.88], [9.62, 5.34, 8.45], [8.86, 2.7, 9.46], [2.87, 9.91, 6.76], [4.57, 2.0, 8.94], [0.41, 7.58, 4.27], [6.36, 8.81, 3.04], [9.5, 10.26, 6.8], [10.46, 2.44, 0.93], [9.8, 6.07, 6.16], [8.27, 0.09, 9.14], [0.9, 6.19, 9.77], [8.58, 8.14, 5.3], [6.99, 7.52, 0.91], [6.56, 2.22, 10.32], [2.31, 9.13, 4.44], [2.03, 8.28, 8.66], [3.44, 10.5, 9.03], [2.38, 0.09, 2.86], [8.45, 1.03, 0.68], [5.18, 6.72, 10.04], [5.92, 10.73, 9.22], [6.64, 1.88, 2.38], [0.43, 3.52, 8.77]], "Nb": [[7.55, 6.82, 7.76], [4.9, 8.49, 8.04], [5.08, 3.27, 6.74], [4.34, 0.72, 0.59], [6.79, 6.36, 3.49], [0.93, 2.16, 3.69], [0.49, 6.27, 1.57], [9.97, 8.22, 8.35], [7.42, 5.19, 10.04], [10.41, 10.09, 4.18], [3.06, 7.26, 6.16], [7.54, 0.01, 4.96], [5.83, 4.53, 1.35], [1.29, 5.22, 4.55], [4.86, 9.61, 5.18], [9.21, 8.17, 2.34], [10.66, 0.5, 10.12]]}}, "density": {"method": "The volume that VASP's r²SCAN gave after the learned potential's quench.", "known_error": "Against 31 measured amorphous metals it was 3% high on average, and its root-mean-square error in a change was 9%.", "g_per_cm3": 8.11}}